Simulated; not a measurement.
{"material": "amorphous Nb₂Ti₂O₉ on GaN", "family": "amorphous insulators on GaN and silicon carbide", "design": {"channel": "GaN", "host": "Ti", "guest": "Nb", "share": 0.5, "nitrogen": 0}, "what": "one cell of amorphous Nb₂Ti₂O₉", "formula": "Nb16Ti16O72", "method": "Quenched from the melt with the learned potential PET-MAD, which also gave the vibrations, and relaxed with its cell in r²SCAN (our DFT code). The gap with vibrations is from one snapshot, so its difference from the gap at rest is noisy. A gap is at Γ. It passes over one filled level for every 20 anions, and up to as many empty ones that are spread over fewer than ten atoms. The optical permittivity is from r²SCAN in VASP.", "check_against_measurements": {"summary": "Barriers for holes were compared with 18 photoemission values from three groups, mostly of simple oxides on GaN. A change of insulator within one group's values was 0.63 eV off, against 1.03 eV for predicting no change, but among the metal oxides alone it was hardly better than predicting no change. Barriers for electrons failed the same check (1.6 eV off, no better than no change), and oxynitrides, the interface's own dipole and the other properties are unchecked.", "properties": {"barrier for holes": {"bar": "missed, with an error in a change of 0.63 eV, where 0.5 was allowed and predicting no change gives 1.03", "least_change_taken_as_resolved": "0.65 eV"}}, "failed": {"barrier for electrons": "an error in a change of 1.63 eV, against a bar of 0.50 and 1.60 for predicting no change"}}, "known_limit": "Against 12 measured cases on GaN and SiC, ten of this method's conduction edges were within about 0.8 eV, as often high as low. MgO's was about 3 eV too low, and that of an oxide of Al and Ti 1.5 eV too high. So a change in the barrier for electrons between insulators was no better than predicting none.", "caveats": ["By our own rule, a cell is partly crystallised if its cations' strongest Bragg peak is over half a perfect crystal's. Glassy ones have 0.15 to 0.4 of it, and some lie between.", "The hybrid's gaps of these glasses can miss those of real films by about 2 eV either way. Silica's is 9.9 eV against a measured 8.9 (Afanas'ev and Stesmans, 2000), and MgO's barriers on GaN are 2.3 eV for holes and 0.1 for electrons, against a measured 1.2 and 2.8 (Supardan and colleagues, 2019)."], "quench_ps": 14.7, "partly_crystallised": false, "density_g_cm3": 3.011, "optical_permittivity_zz": 3.288, "gap_ev": {"r2scan": 3.507, "hse06": 4.597, "dielectric_dependent_pbe0": 5.87, "dielectric_dependent_pbe0_with_vibrations": 5.643}, "cations": {"Nb": {"anions_around": 5.438, "median_bond_angstrom": 1.919}, "Ti": {"anions_around": 4.75, "median_bond_angstrom": 1.876}}, "largest_force_left_ev_angstrom": 0.053, "structure_from_learned_potential": {"lattice_angstrom": [[12.325, 0.0, 0.0], [0.0, 12.325, 0.0], [0.0, 0.0, 12.325]], "sites_fractional": [["O", 0.8755, 0.1921, 0.6118], ["Nb", 0.6247, 0.9092, 0.5441], ["Ti", 0.9454, 0.817, 0.5293], ["Nb", 0.8497, 0.0803, 0.0449], ["O", 0.3855, 0.1052, 0.6816], ["O", 0.623, 0.5135, 0.9673], ["O", 0.1537, 0.7931, 0.9361], ["Nb", 0.4071, 0.264, 0.2957], ["Nb", 0.0475, 0.8069, 0.8241], ["O", 0.0213, 0.5594, 0.5303], ["O", 0.704, 0.9352, 0.8843], ["O", 0.9966, 0.521, 0.3226], ["Nb", 0.2271, 0.1039, 0.6024], ["Ti", 0.0476, 0.6373, 0.4099], ["O", 0.9888, 0.4093, 0.6892], ["O", 0.0359, 0.8175, 0.6565], ["O", 0.18, 0.0692, 0.9802], ["O", 0.5172, 0.2864, 0.4033], ["Ti", 0.7789, 0.8354, 0.9523], ["O", 0.1345, 0.0597, 0.2137], ["Ti", 0.3013, 0.321, 0.5309], ["Nb", 0.513, 0.2052, 0.6878], ["O", 0.9257, 0.8083, 0.9062], ["O", 0.5235, 0.0902, 0.8204], ["O", 0.0915, 0.7756, 0.4723], ["O", 0.5032, 0.7815, 0.2194], ["O", 0.0347, 0.2087, 0.7814], ["O", 0.544, 0.8188, 0.6304], ["O", 0.2118, 0.0921, 0.7665], ["Nb", 0.3122, 0.5454, 0.7314], ["O", 0.5331, 1.0, 0.4652], ["O", 0.5405, 0.5538, 0.1732], ["Ti", 0.4457, 0.8587, 0.1043], ["O", 0.8561, 0.1728, 0.1663], ["O", 0.0422, 0.9623, 0.8123], ["O", 0.9157, 0.9586, 0.5079], ["O", 0.3234, 0.1992, 0.1544], ["Nb", 0.239, 0.0673, 0.1225], ["O", 0.3017, 0.3383, 0.3726], ["O", 0.671, 0.7525, 0.0249], ["O", 0.4227, 0.3047, 0.6221], ["O", 0.4717, 0.339, 0.1769], ["Ti", 0.6021, 0.0419, 0.9388], ["O", 0.6975, 0.3683, 0.1366], ["O", 0.0206, 0.6449, 0.7792], ["O", 0.7271, 0.9862, 0.6299], ["Nb", 0.5812, 0.1411, 0.4077], ["O", 0.0024, 0.3332, 0.4893], ["O", 0.5361, 0.1478, 0.0406], ["Nb", 0.633, 0.6622, 0.9066], ["O", 0.8309, 0.3411, 0.3314], ["O", 0.8319, 0.9322, 0.0646], ["Ti", 0.4324, 0.2391, 0.0394], ["O", 0.9682, 0.1107, 0.9635], ["O", 0.1904, 0.2844, 0.6177], ["O", 0.3489, 0.9334, 0.8739], ["O", 0.7296, 0.1256, 0.9711], ["O", 0.3131, 0.7607, 0.5099], ["O", 0.5914, 0.3065, 0.7767], ["Nb", 0.7556, 0.6656, 0.4748], ["O", 0.9119, 0.7142, 0.4075], ["O", 0.4946, 0.3671, 0.9787], ["O", 0.0784, 0.1232, 0.5774], ["O", 0.5977, 0.1751, 0.572], ["O", 0.655, 0.1832, 0.2754], ["Ti", 0.2958, 0.7932, 0.8921], ["Ti", 0.5422, 0.654, 0.2797], ["Ti", 0.3515, 0.072, 0.8304], ["Ti", 0.8224, 0.0654, 0.5475], ["O", 0.454, 0.1182, 0.3147], ["O", 0.3555, 0.1877, 0.9235], ["Nb", 0.0661, 0.5407, 0.6848], ["O", 0.5379, 0.9406, 0.0254], ["O", 0.3049, 0.4739, 0.5537], ["Nb", 0.1935, 0.8096, 0.5964], ["O", 0.4202, 0.621, 0.6318], ["Nb", 0.3197, 0.611, 0.4749], ["O", 0.2195, 0.8165, 0.7453], ["O", 0.5261, 0.7308, 0.8248], ["O", 0.2268, 0.9556, 0.5653], ["Nb", 0.0122, 0.2553, 0.6398], ["O", 0.6754, 0.6449, 0.3408], ["O", 0.6934, 0.8232, 0.448], ["Ti", 0.5468, 0.6729, 0.6797], ["O", 0.7333, 0.0875, 0.4362], ["O", 0.3773, 0.7654, 0.0146], ["O", 0.4111, 0.4488, 0.7942], ["O", 0.1979, 0.6329, 0.6288], ["O", 0.7553, 0.71, 0.8447], ["O", 0.3066, 0.1672, 0.4923], ["Ti", 0.7594, 0.2672, 0.2256], ["O", 0.832, 0.7471, 0.5896], ["O", 0.3126, 0.6496, 0.8346], ["O", 0.3347, 0.9491, 0.1447], ["Ti", 0.0837, 0.0896, 0.864], ["Ti", 0.5489, 0.4304, 0.8429], ["Nb", 0.9191, 0.4308, 0.4161], ["O", 0.6024, 0.551, 0.7685], ["O", 0.6442, 0.636, 0.5711], ["O", 0.1819, 0.4718, 0.7613], ["O", 0.4385, 0.6092, 0.3817], ["O", 0.813, 0.5186, 0.4824], ["O", 0.2, 0.6079, 0.386], ["Ti", 0.5746, 0.4349, 0.0964]]}, "structure_after_r2scan": {"lattice_angstrom": [[12.545, -0.044, -0.13], [-0.044, 12.372, 0.138], [-0.13, 0.138, 12.101]], "sites_fractional": [["O", 0.884, 0.1918, 0.6064], ["Nb", 0.6435, 0.9168, 0.5483], ["Ti", 0.9474, 0.8154, 0.5206], ["Nb", 0.8466, 0.08, 0.0385], ["O", 0.3778, 0.1128, 0.6807], ["O", 0.6195, 0.5101, 0.9723], ["O", 0.1481, 0.7908, 0.9339], ["Nb", 0.4044, 0.2612, 0.3042], ["Nb", 0.0414, 0.8058, 0.8206], ["O", 0.0242, 0.5623, 0.5221], ["O", 0.6921, 0.9322, 0.8832], ["O", 0.9913, 0.5286, 0.3122], ["Nb", 0.2265, 0.1083, 0.5946], ["Ti", 0.0477, 0.6429, 0.3991], ["O", 0.9947, 0.4121, 0.6844], ["O", 0.04, 0.8178, 0.6513], ["O", 0.1702, 0.0695, 0.9841], ["O", 0.5167, 0.2792, 0.4093], ["Ti", 0.7751, 0.8353, 0.9474], ["O", 0.1398, 0.0574, 0.2225], ["Ti", 0.3026, 0.3294, 0.5314], ["Nb", 0.5101, 0.2051, 0.6914], ["O", 0.9197, 0.8068, 0.8961], ["O", 0.5156, 0.0894, 0.8223], ["O", 0.0909, 0.7786, 0.4644], ["O", 0.5007, 0.779, 0.2198], ["O", 0.0421, 0.2127, 0.7781], ["O", 0.5675, 0.821, 0.6379], ["O", 0.2079, 0.0896, 0.7629], ["Nb", 0.3142, 0.5512, 0.7313], ["O", 0.5332, 0.9926, 0.473], ["O", 0.5387, 0.5491, 0.1775], ["Ti", 0.437, 0.8575, 0.1063], ["O", 0.8532, 0.1705, 0.1623], ["O", 0.041, 0.961, 0.8083], ["O", 0.9205, 0.9578, 0.4987], ["O", 0.3239, 0.1955, 0.1604], ["Nb", 0.2378, 0.0666, 0.1268], ["O", 0.3104, 0.353, 0.3724], ["O", 0.678, 0.7497, 0.0281], ["O", 0.425, 0.3071, 0.6185], ["O", 0.4739, 0.331, 0.1843], ["Ti", 0.5963, 0.038, 0.9418], ["O", 0.6937, 0.3628, 0.1387], ["O", 0.0244, 0.6434, 0.7778], ["O", 0.754, 0.9761, 0.646], ["Nb", 0.5785, 0.1334, 0.4131], ["O", 0.008, 0.3404, 0.4829], ["O", 0.535, 0.143, 0.046], ["Nb", 0.6327, 0.66, 0.9113], ["O", 0.8363, 0.3419, 0.3275], ["O", 0.8325, 0.9322, 0.0588], ["Ti", 0.4329, 0.2336, 0.0449], ["O", 0.9589, 0.1112, 0.951], ["O", 0.1937, 0.2872, 0.6167], ["O", 0.3422, 0.9358, 0.8821], ["O", 0.7236, 0.122, 0.9669], ["O", 0.3099, 0.7676, 0.5029], ["O", 0.5863, 0.3066, 0.7805], ["Nb", 0.7574, 0.6646, 0.4781], ["O", 0.9119, 0.7179, 0.4004], ["O", 0.492, 0.363, 0.9827], ["O", 0.0807, 0.1286, 0.5688], ["O", 0.5952, 0.1661, 0.5806], ["O", 0.6647, 0.1793, 0.2903], ["Ti", 0.2881, 0.7941, 0.8925], ["Ti", 0.5406, 0.6518, 0.282], ["Ti", 0.3439, 0.0723, 0.831], ["Ti", 0.8329, 0.0586, 0.5533], ["O", 0.4564, 0.1136, 0.3185], ["O", 0.3508, 0.1819, 0.9303], ["Nb", 0.07, 0.5431, 0.6816], ["O", 0.5332, 0.9349, 0.028], ["O", 0.3055, 0.4811, 0.5571], ["Nb", 0.1937, 0.814, 0.5906], ["O", 0.4199, 0.6318, 0.6324], ["Nb", 0.3169, 0.6183, 0.4727], ["O", 0.2262, 0.8211, 0.7403], ["O", 0.5225, 0.7241, 0.8307], ["O", 0.2237, 0.9614, 0.5569], ["Nb", 0.0175, 0.259, 0.6331], ["O", 0.6731, 0.6492, 0.3418], ["O", 0.7009, 0.8245, 0.4541], ["Ti", 0.5502, 0.6761, 0.6807], ["O", 0.7243, 0.0613, 0.4534], ["O", 0.3689, 0.7632, 0.0187], ["O", 0.4121, 0.4531, 0.7951], ["O", 0.1991, 0.6383, 0.6248], ["O", 0.7466, 0.7122, 0.8391], ["O", 0.3033, 0.1768, 0.482], ["Ti", 0.7621, 0.263, 0.2271], ["O", 0.8426, 0.7396, 0.5903], ["O", 0.3099, 0.652, 0.8369], ["O", 0.33, 0.9476, 0.1481], ["Ti", 0.0807, 0.0884, 0.8618], ["Ti", 0.5479, 0.4311, 0.8451], ["Nb", 0.9207, 0.4376, 0.4107], ["O", 0.604, 0.5508, 0.7703], ["O", 0.6472, 0.6353, 0.572], ["O", 0.1862, 0.4747, 0.7577], ["O", 0.4361, 0.6119, 0.3839], ["O", 0.8154, 0.5185, 0.4799], ["O", 0.198, 0.6133, 0.3811], ["Ti", 0.5713, 0.4299, 0.1025]]}, "run_times": ["r²SCAN and HSE06 on the channel's crystal in our DFT code (4 atoms): 11 s on 16 vCPUs (Intel Xeon).", "melt, quench and vibrations of the glass with PET-MAD, 6 runs (104 atoms): 1,582 to 1,771 s each on 4 vCPUs (AMD EPYC).", "r²SCAN relaxation of the glass in our DFT code, 6 runs (104 atoms): 267 to 966 s each on 16 vCPUs (AMD EPYC, Intel Xeon).", "levels of the glass in our DFT code, once with HSE06 and twice with dielectric-dependent PBE0, 6 runs (104 atoms): 393 to 732 s each on 16 vCPUs (AMD EPYC, Intel Xeon).", "melt and quench of the insulator on the channel with PET-MAD, 10 runs (281 atoms): 869 to 2,009 s each on 16 vCPUs (AMD EPYC, Intel Xeon).", "r²SCAN relaxation of the stack in our DFT code, 10 runs (371 atoms): 467 to 696 s each on 16 vCPUs (AMD EPYC, Intel Xeon)."]}